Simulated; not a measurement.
{"material": "amorphous SiO₂/largely crystalline HfO₂ with an oxide layer of 75% Ge and 25% Pm", "family": "dipole layers between amorphous silica and largely crystalline hafnia", "design": {"dopant": "Ge", "codopant": "Pm", "share": 25}, "added_cations_1e14_per_cm2": {"Ge": 5.44, "Pm": 1.81}, "method": "Learned potentials made this structure. NEP89 quenched the two films, and PET-MAD relaxed them, and then, with every mass set to 25 u, melted the middle of the stack at 5000 K, held it at 3200 K for 4.5 ps, cooled it to 1400 K in 9 ps and then to 100 K, and relaxed it. r²SCAN in our DFT code at 500 eV (PAW, Γ point, dipole correction) then relaxed it for up to 12 steps, towards 0.12 eV/Å. Atoms tagged 0 stayed where the potentials put them, and those tagged 2 moved as one body. The undoped stacks' and crystalline oxides' values were calculated beforehand in our DFT code, with the same PAW files. A threshold shift is the vacuum step of a blank, which is the same stack with a layer of HfO₂, less this stack's. The learned potential is poor for open 4f shells, so it melted La in place of Pm, and only the DFT relaxation tells the two apart. There Pm is trivalent, with its 4f electrons held in the core, so their levels are left out of the gap.", "check_against_measurements": "This method missed its check: for six elements, differences between mean shifts were 0.32 V off, where 0.25 was allowed and predicting no change gives 0.44. That supports a large change's direction, and not its size. The other quantities are unchecked. No measured shift was compared for Ge. No measured shift was compared for Pm.", "limits": "There is no silicon channel, gate metal or fixed charge, and the layer was put at the interface by hand. The potentials have no explicit long-range electrostatics. PET-MAD's energies favour large dipoles more than r²SCAN's do, so it probably exaggerates differences between layers. The slab's free faces can set its gap. The melt's height is fixed by an assumed volume for each oxide, which the added thickness mostly repeats.", "note": "This is one small glass. Its step scatters from glass to glass by 0.6 to 1.2 V, depending on the layer, so only the mean of many is a prediction. A state's shares are as our DFT code divides it among the atoms, and another division would give other shares.", "caution": "Some of these results are doubtful; see the notes after them.", "zero_of_the_shifts": "The blank only adds HfO₂ to HfO₂, which should shift nothing, yet its vacuum step lies 0.26 ± 0.05 V from that of the stack with no layer, for an unknown cause. So the zero of these shifts is unsure by about that much, and those from the blank were mostly more negative than the measured ones. This layer's mean shift is negative from the blank and positive from the stack with no layer, so the calculation doesn't show which way it moves a threshold.", "threshold_shift_of_all_cells_V": {"mean": -0.128, "standard_error": 0.075, "cells": 126, "mean_from_the_stack_with_no_layer": 0.147}, "r2SCAN": {"vacuum_step_hafnia_less_silica_eV": -1.194, "slab_gap_eV": 4.193, "highest_filled_state_shares": {"O": 0.96, "Si": 0.0, "Hf": 0.04, "Ge": 0.0, "Pm": 0.0}, "lowest_empty_state_shares": {"O": 0.53, "Si": 0.01, "Hf": 0.3, "Ge": 0.13, "Pm": 0.03}, "threshold_shift_V": -0.508, "largest_force_left_eV_per_angstrom": 0.071, "dopants": {"Ge": {"effective_coordination_number": 3.96, "oxygen_bond_angstrom": 1.749, "share_of_its_oxygens_on_Si": 0.2, "share_of_its_oxygens_on_Hf": 0.55}, "Pm": {"effective_coordination_number": 5.38, "oxygen_bond_angstrom": 2.363, "share_of_its_oxygens_on_Si": 0.3, "share_of_its_oxygens_on_Hf": 0.7}}, "Si_O_Si_bridges": 45, "oxygens_on_one_Si": 6, "O_O_bonds": 0}, "structure_from_the_learned_potentials": {"cell_angstrom": [10.5, 10.5, 29.0], "elements": "O O O O O Si Si Si Si O Si Si O O O O O O O O Si Si O O Si Si O O O O Si O O Si Si O O Si O O Si Si Si Si O Si O O O O O O Si Si O O O Si O O O O O Si O O O O O Si O O Hf O Hf Hf Hf Hf O O O O O O O O O O O Hf O O O O O O O O O O O O O O Hf Hf Hf O O O O O Hf Hf Hf O O O O O Hf Hf Hf Hf Hf Hf O Hf O Hf Hf O O O O O Hf Hf O O Hf O O O O O O Ge O Ge O O O Ge O Ge Ge O O O Pm Ge Pm O O O O", "tags": "01101001111001001110010101100011110000111111101110000111000000000011100122111121112121122122212112121221121221212121121212212222112211112122211211111111111111111111111", "positions_angstrom": [[1.5, 6.109, 8.514], [1.272, 0.158, 14.087], [1.356, 9.96, 11.46], [9.453, 1.032, 5.188], [5.063, 8.727, 15.441], [4.208, 8.184, 6.193], [9.647, 2.476, 5.982], [9.315, 6.798, 12.582], [1.112, 8.409, 11.229], [4.038, 9.286, 10.637], [7.401, 4.088, 9.493], [3.072, 6.487, 8.381], [7.533, 4.379, 7.884], [9.895, 5.289, 12.241], [8.498, 3.562, 5.569], [2.8, 2.696, 7.507], [1.058, 1.886, 12.13], [0.927, 3.99, 10.496], [5.209, 7.108, 11.812], [9.347, 2.106, 7.546], [7.524, 4.675, 6.298], [10.044, 4.793, 10.689], [7.769, 8.031, 7.626], [2.186, 1.695, 9.759], [6.704, 9.218, 7.656], [0.248, 7.023, 8.828], [7.841, 6.961, 11.942], [3.265, 4.152, 5.422], [8.193, 6.123, 5.913], [9.105, 8.671, 5.386], [1.842, 2.745, 10.942], [5.319, 2.649, 13.034], [8.799, 0.729, 9.716], [7.485, 1.344, 10.532], [9.963, 10.041, 5.699], [0.976, 9.902, 5.18], [5.645, 8.907, 6.471], [2.952, 1.328, 8.371], [6.193, 0.377, 10.694], [3.162, 3.281, 11.712], [6.477, 6.076, 11.79], [3.918, 7.696, 11.026], [1.815, 0.428, 12.625], [3.739, 2.389, 12.984], [9.832, 6.137, 9.807], [2.338, 2.895, 5.95], [8.063, 1.635, 12.011], [3.762, 6.675, 9.802], [6.596, 5.213, 10.386], [3.351, 7.867, 7.546], [0.69, 3.065, 5.818], [9.98, 10.101, 7.321], [4.397, 5.188, 6.061], [5.075, 10.187, 9.765], [5.867, 9.019, 8.996], [6.415, 5.176, 13.139], [5.934, 4.643, 5.858], [2.359, 10.478, 5.795], [3.961, 5.355, 7.629], [3.424, 9.337, 5.373], [2.252, 0.192, 7.427], [2.692, 1.472, 5.2], [4.458, 0.77, 8.635], [8.807, 7.499, 6.519], [10.143, 7.243, 7.383], [4.354, 6.725, 5.446], [0.787, 8.307, 9.638], [8.857, 3.862, 10.188], [6.811, 2.602, 9.732], [9.003, 0.622, 8.103], [7.481, 0.161, 7.673], [2.446, 7.618, 11.754], [3.901, 5.037, 23.392], [5.051, 3.286, 23.816], [9.795, 8.318, 19.833], [7.519, 3.131, 18.6], [1.893, 7.069, 18.136], [2.153, 10.464, 18.47], [10.301, 3.296, 23.82], [3.708, 10.215, 19.995], [6.822, 4.953, 18.397], [5.781, 3.305, 20.102], [2.609, 3.294, 23.767], [4.714, 1.055, 15.901], [5.372, 5.038, 22.002], [1.105, 5.2, 18.298], [0.729, 6.737, 20.216], [5.371, 8.539, 22.0], [10.298, 10.295, 23.815], [7.472, 10.324, 18.544], [7.856, 10.293, 23.766], [7.898, 8.543, 21.808], [5.372, 1.541, 21.998], [9.434, 4.033, 17.922], [2.607, 10.291, 23.763], [0.861, 8.72, 18.619], [0.944, 0.378, 16.944], [2.651, 1.546, 21.808], [3.98, 4.068, 17.979], [2.649, 8.545, 21.803], [1.017, 0.329, 20.072], [5.048, 10.29, 23.813], [5.046, 6.788, 23.815], [7.618, 2.913, 14.451], [7.263, 7.0, 18.144], [1.237, 10.296, 22.29], [4.821, 1.426, 19.745], [7.9, 5.042, 21.811], [10.297, 6.792, 23.816], [8.023, 6.39, 16.404], [7.855, 6.796, 23.766], [6.086, 6.884, 20.116], [6.49, 3.29, 22.291], [9.849, 1.552, 20.028], [1.24, 3.296, 22.292], [6.204, 10.381, 20.21], [8.821, 6.542, 19.475], [7.901, 1.545, 21.81], [8.98, 10.182, 20.086], [7.858, 3.293, 23.767], [4.943, 5.171, 19.211], [3.899, 8.539, 23.389], [9.15, 8.542, 23.394], [10.112, 4.922, 19.851], [6.486, 6.789, 22.291], [9.153, 5.042, 23.395], [2.605, 6.794, 23.759], [3.904, 1.539, 23.391], [5.322, 6.55, 17.44], [3.771, 2.75, 16.446], [6.488, 10.291, 22.29], [0.121, 8.545, 22.004], [0.7, 3.209, 20.187], [3.429, 1.546, 18.239], [6.064, 8.771, 18.299], [10.378, 4.726, 15.484], [9.153, 1.545, 23.395], [4.689, 8.466, 19.759], [0.123, 1.548, 22.004], [2.65, 5.04, 21.806], [1.235, 6.794, 22.287], [8.801, 1.457, 18.267], [2.857, 6.833, 16.372], [0.121, 5.044, 22.002], [5.219, 3.936, 15.596], [3.518, 6.744, 19.435], [2.955, 2.752, 14.367], [4.31, 7.741, 16.652], [6.224, 1.551, 18.289], [6.108, 3.777, 14.14], [0.221, 7.301, 16.562], [3.394, 0.832, 12.581], [7.363, 10.246, 16.446], [5.865, 10.318, 15.529], [8.661, 8.656, 18.102], [0.462, 4.151, 17.079], [7.748, 1.295, 13.699], [1.598, 2.981, 16.567], [10.311, 7.925, 12.02], [6.488, 0.109, 13.894], [9.938, 9.594, 16.035], [9.582, 6.314, 15.71], [0.488, 2.33, 14.512], [8.663, 3.328, 20.172], [9.233, 0.796, 14.451], [9.336, 7.083, 14.164], [3.418, 8.791, 17.904]]}, "structure_after_r2SCAN": {"cell_angstrom": [10.5, 10.5, 29.0], "elements": "O O O O O Si Si Si Si O Si Si O O O O O O O O Si Si O O Si Si O O O O Si O O Si Si O O Si O O Si Si Si Si O Si O O O O O O Si Si O O O Si O O O O O Si O O O O O Si O O Hf O Hf Hf Hf Hf O O O O O O O O O O O Hf O O O O O O O O O O O O O O Hf Hf Hf O O O O O Hf Hf Hf O O O O O Hf Hf Hf Hf Hf Hf O Hf O Hf Hf O O O O O Hf Hf O O Hf O O O O O O Ge O Ge O O O Ge O Ge Ge O O O Pm Ge Pm O O O O", "tags": "01101001111001001110010101100011110000111111101110000111000000000011100122111121112121122122212112121221121221212121121212212222112211112122211211111111111111111111111", "positions_angstrom": [[1.5, 6.109, 8.514], [1.315, 0.232, 14.118], [1.411, 10.036, 11.479], [9.453, 1.032, 5.188], [4.865, 9.164, 15.332], [4.208, 8.184, 6.193], [9.647, 2.476, 5.982], [9.217, 6.958, 12.446], [1.114, 8.5, 11.205], [4.024, 9.328, 10.624], [7.343, 4.124, 9.488], [3.072, 6.487, 8.381], [7.533, 4.379, 7.884], [9.828, 5.443, 12.22], [8.498, 3.562, 5.569], [2.8, 2.696, 7.507], [1.026, 1.961, 12.168], [0.828, 4.013, 10.486], [5.166, 7.167, 11.8], [9.347, 2.106, 7.546], [7.524, 4.675, 6.298], [9.984, 4.872, 10.698], [7.769, 8.031, 7.626], [2.17, 1.733, 9.755], [6.704, 9.218, 7.656], [0.272, 7.062, 8.822], [7.801, 7.084, 11.678], [3.265, 4.152, 5.422], [8.193, 6.123, 5.913], [9.105, 8.671, 5.386], [1.771, 2.79, 10.931], [5.235, 2.911, 13.002], [8.791, 0.75, 9.714], [7.477, 1.387, 10.515], [9.963, 10.041, 5.699], [0.976, 9.902, 5.18], [5.645, 8.907, 6.471], [2.952, 1.328, 8.371], [6.199, 0.406, 10.698], [3.088, 3.403, 11.647], [6.452, 6.175, 11.686], [3.88, 7.742, 11.013], [1.816, 0.534, 12.647], [3.668, 2.593, 12.957], [9.828, 6.199, 9.784], [2.338, 2.895, 5.95], [8.053, 1.765, 11.971], [3.748, 6.704, 9.8], [6.482, 5.245, 10.322], [3.351, 7.867, 7.546], [0.69, 3.065, 5.818], [9.98, 10.101, 7.321], [4.397, 5.188, 6.061], [5.087, 10.208, 9.77], [5.881, 9.035, 9.006], [6.517, 5.345, 13.076], [5.934, 4.643, 5.858], [2.359, 10.478, 5.795], [3.961, 5.355, 7.629], [3.424, 9.337, 5.373], [2.252, 0.192, 7.427], [2.692, 1.472, 5.2], [4.458, 0.77, 8.635], [8.807, 7.499, 6.519], [10.143, 7.243, 7.383], [4.354, 6.725, 5.446], [0.828, 8.363, 9.602], [8.772, 3.958, 10.23], [6.787, 2.62, 9.691], [9.003, 0.622, 8.103], [7.481, 0.161, 7.673], [2.413, 7.664, 11.735], [3.562, 5.609, 23.29], [4.712, 3.858, 23.714], [9.532, 8.891, 19.741], [7.255, 3.707, 18.471], [1.608, 7.599, 17.993], [1.882, 10.993, 18.348], [9.962, 3.868, 23.718], [3.394, 10.765, 19.874], [6.577, 5.533, 18.36], [5.491, 3.861, 20.026], [2.27, 3.866, 23.665], [4.552, 1.461, 15.835], [5.032, 5.61, 21.901], [0.854, 5.73, 18.18], [0.454, 7.318, 20.093], [5.031, 9.111, 21.898], [9.958, 10.867, 23.713], [7.175, 10.898, 18.47], [7.516, 10.866, 23.664], [7.558, 9.115, 21.707], [5.033, 2.113, 21.896], [9.206, 4.57, 17.818], [2.267, 10.863, 23.661], [0.548, 9.278, 18.416], [0.699, 0.95, 16.747], [2.311, 2.118, 21.706], [3.828, 4.55, 17.879], [2.309, 9.117, 21.701], [0.707, 0.872, 19.923], [4.709, 10.862, 23.711], [4.707, 7.36, 23.713], [7.555, 3.093, 14.433], [6.993, 7.553, 18.058], [0.897, 10.868, 22.188], [4.527, 1.997, 19.642], [7.56, 5.614, 21.709], [9.958, 7.364, 23.714], [7.805, 6.959, 16.349], [7.515, 7.368, 23.664], [5.779, 7.455, 20.028], [6.151, 3.862, 22.189], [9.548, 2.128, 19.929], [0.9, 3.868, 22.19], [5.88, 10.961, 20.111], [8.546, 7.12, 19.415], [7.562, 2.117, 21.708], [8.674, 10.752, 20.004], [7.519, 3.865, 23.666], [4.67, 5.723, 19.134], [3.56, 9.111, 23.287], [8.81, 9.115, 23.292], [9.847, 5.488, 19.719], [6.146, 7.362, 22.189], [8.813, 5.614, 23.293], [2.266, 7.367, 23.657], [3.565, 2.112, 23.289], [5.051, 7.095, 17.382], [3.666, 3.207, 16.356], [6.148, 10.863, 22.188], [-0.219, 9.117, 21.902], [0.417, 3.772, 20.087], [3.166, 2.051, 18.106], [5.796, 9.334, 18.217], [10.133, 5.158, 15.382], [8.814, 2.117, 23.293], [4.392, 9.016, 19.649], [-0.217, 2.12, 21.902], [2.311, 5.612, 21.704], [0.896, 7.366, 22.186], [8.526, 2.013, 18.171], [2.599, 7.32, 16.261], [-0.219, 5.616, 21.9], [5.21, 4.272, 15.539], [3.219, 7.288, 19.318], [2.867, 3.022, 14.323], [4.036, 8.245, 16.535], [5.942, 2.125, 18.193], [6.087, 3.995, 14.084], [-0.053, 7.778, 16.4], [3.382, 1.009, 12.628], [7.172, 10.731, 16.384], [5.692, 10.734, 15.426], [8.39, 9.212, 18.045], [0.251, 4.639, 16.953], [7.739, 1.502, 13.664], [1.477, 3.538, 16.483], [10.274, 8.056, 11.946], [6.388, 0.408, 13.817], [9.631, 9.956, 16.156], [9.321, 6.725, 15.575], [0.596, 2.264, 14.728], [8.38, 3.899, 20.056], [9.192, 0.963, 14.44], [9.017, 7.345, 13.992], [3.14, 9.326, 17.765]]}, "notes_on_the_results": {"known_limit": "Where our DFT code holds a lanthanide's 4f shell in the core, it uses pslibrary's PAW files with an added f projector. That projector was set by agreement with VASP, so a repeat in VASP isn't wholly independent. "}, "run_times": ["melt and quench of 2 cells with the learned potential PET-MAD, 64 runs (167 atoms): 2,065 to 4,726 s each on 4 vCPUs (AMD EPYC, Intel Xeon).", "r²SCAN relaxation in our DFT code, 127 runs (167 atoms): 105 to 1,175 s each on 16 vCPUs (AMD EPYC, Intel Xeon).", "HSE06 single point in our DFT code, 4 runs (167 atoms): 451 to 855 s each on 16 vCPUs (AMD EPYC)."]}